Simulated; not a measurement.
{"formula": "MgFeCrO4", "space_group": "Imma", "property": "lattice thermal conductivity", "of": {"temperature_K": 300}, "method": {"name": "the phonons' Boltzmann equation with three-phonon, four-phonon and isotope scattering but none by spins, and wave-like tunnelling between branches, on forces from r²SCAN+U", "program": "The DFT code, phono3py 4.13 and FourPhonon 1.3, with our own scripts for the force constants", "known_error": "In our test of r²SCAN near 300 K on 44 crystals that are bonded in three dimensions, it lay typically 13% above single crystals' measured values and 50% above polycrystals', and one in ten was off by a factor of 2. None of those was a metal or a magnet, or held hydrogen."}, "notes": ["The conductivity is a mean over directions, for the perfect lattice as it is at 0 K, whether or not that survives to this temperature.", "The force constants were fitted to the forces in 100 randomly displaced supercells, with Born charges found by perturbation theory with PBEsol+U, on the crystal as relaxed in that, with a U of 2.8 eV on Cr and 3.5 eV on Fe.", "The forces are those of the ferrimagnetic state that was calculated, at 0 K. Heat that the spins carry is left out, and so is their scattering of phonons. That scattering would lower the lattice's part, above all where the spins are disordered. In our test at 300 K, MnF₂, MnO and MnTe, and NiO and Fe₂O₃ with a U, came out at 0.7 to 1.4 times their measured conductivities, but Cr₂O₃ at 3.4 times.", "The strongest bonds set the cubic forces' share, which says little of a loosely held atom.", "The carriers' medians are weighted by the heat that each mode carries, and that of the free path needn't be the product of the other two. These medians follow whichever modes still carry the heat, so more scattering can raise them.", "Branches are counted from the lowest at each wavevector.", "The phonons' mesh has 490 wavevectors, and a listed mode's share of the heat is that of all its equivalent wavevectors together. The modes nearest Γ also stand for the longer waves that the mesh misses, so their shares, and those of the lowest frequencies, depend on the mesh.", "Tunnelling between branches is in the conductivity, and is left out of the shares of the heat and of the medians.", "The crystal is taken as perfectly ordered, and any mixing of its elements on one kind of site, as in a solid solution, would usually lower the conductivity, and greatly if their masses differ widely.", "An element's sites are numbered in the order in which the structure lists them.", "The heat capacity and the diffusivity too are the vibrations' alone.", "Wavevectors q are in the reciprocal axes of the conventional cell.", "The remaining notes are on the crystal's structure and ground state.", "In our tests on oxides, the gap in r²SCAN with a U missed measured ones by 0.5 eV on average, and was about as often too wide as too narrow.", "r²SCAN+U can choose the wrong magnetic order, or give one to a crystal that really has none."], "structure": {"cell": {"a": 5.944, "b": 5.956, "c": 8.386}, "sites": [["Mg", "4e", 0, 0.25, 0.6267], ["Fe", "4c", 0.25, 0.25, 0.25], ["Cr", "4a", 0, 0, 0], ["O", "8h", 0, 0.0192, 0.2378], ["O", "8i", 0.2257, 0.25, 0.0076]], "relaxed_in": "r²SCAN+U (U = 2.5 eV on Fe and 1 eV on Cr)", "starting_structure": "a calculated one from the Materials Project"}, "values": {"conductivity_W_per_m_K": 32, "conductivity_by_axis_W_per_m_K": {"a": 31, "b": 34, "c": 32}, "isotopically_pure_conductivity_W_per_m_K": 32, "conductivity_in_100_nm_grains_W_per_m_K": 13, "conductivity_by_axis_within_one_100_nm_grain_W_per_m_K": {"a": 13, "b": 14, "c": 12}, "frequency_below_which_heat_is_carried_in_100_nm_grains_cm-1": {"50%": 114, "90%": 294}, "percent_of_heat_by_the_lowest_three_branches_in_100_nm_grains": 72, "lattice_thermal_diffusivity_mm2_per_s": 11, "isochoric_heat_capacity_MJ_per_m3_K": 2.88, "heat_carriers": {"median_free_path_nm": 180, "median_speed_km_per_s": 4.3, "median_lifetime_ps": 35, "percent_of_heat_capacity_that_carries_half_the_heat": 0.67}, "frequency_below_which_heat_is_carried_cm-1": {"50%": 83, "90%": 182}, "percent_of_heat_by_frequency_cm-1": {"0 to 50": 21, "50 to 100": 42, "100 to 150": 25, "150 to 200": 3, "200 to 250": 3, "250 to 300": 2, "over 300": 4}, "percent_of_heat_by_branch": {"1": 25, "2": 41, "3": 22, "4": 0, "5": 2, "6": 1, "7 to 42": 8}, "modes_that_carry_the_most_heat": [{"branch": 2, "at": "q = (0, 0, 1/5)", "equivalent_wavevectors": 2, "frequency_cm-1": 37, "speed_km_per_s": 4.6, "lifetime_ps": 270, "percent_of_heat": 3.6}, {"branch": 2, "at": "q = (0, 1/7, 0)", "equivalent_wavevectors": 2, "frequency_cm-1": 37, "speed_km_per_s": 4.6, "lifetime_ps": 260, "percent_of_heat": 3.6}, {"branch": 2, "at": "q = (1/7, 0, 0)", "equivalent_wavevectors": 2, "frequency_cm-1": 37, "speed_km_per_s": 4.6, "lifetime_ps": 230, "percent_of_heat": 3.2}, {"branch": 1, "at": "q = (0, 0, 1/5)", "equivalent_wavevectors": 2, "frequency_cm-1": 36, "speed_km_per_s": 4.5, "lifetime_ps": 230, "percent_of_heat": 3.0}, {"branch": 3, "at": "q = (0, 1/7, 0)", "equivalent_wavevectors": 2, "frequency_cm-1": 66, "speed_km_per_s": 8.1, "lifetime_ps": 69, "percent_of_heat": 3.0}, {"branch": 2, "at": "q = (1/7, 1/7, 1/5)", "equivalent_wavevectors": 8, "frequency_cm-1": 65, "speed_km_per_s": 4.6, "lifetime_ps": 69, "percent_of_heat": 2.9}, {"branch": 3, "at": "q = (1/7, 0, 0)", "equivalent_wavevectors": 2, "frequency_cm-1": 66, "speed_km_per_s": 8.0, "lifetime_ps": 62, "percent_of_heat": 2.6}, {"branch": 3, "at": "q = (1/7, 1/7, 1/5)", "equivalent_wavevectors": 8, "frequency_cm-1": 108, "speed_km_per_s": 7.2, "lifetime_ps": 26, "percent_of_heat": 2.6}], "heat_capacity_weighted_anharmonic_linewidth_percent_of_frequency": 0.9, "cubic_forces_at_classical_thermal_displacements_percent_of_harmonic": 15, "four_phonon_percent_of_heat_carrying_phonons_scattering": 3, "tunnelling_percent_of_conductivity": 1}, "ground_state": {"method": "r²SCAN+U", "program": "dft", "energy_above_hull_meV_per_atom": 21, "magnetic_order": "ferrimagnetic"}, "notes_on_the_results": {"notes": ["The conductivity would be 3% higher without four-phonon scattering, and unchanged in the relaxation-time approximation.", "Our own correction for the longest sound waves, which phono3py's mesh samples poorly, gives 18% of the conductivity.", "The grains' walls are taken to scatter every phonon. The conductivity in grains includes 0.43 W/(m K) of tunnelling, which was calculated again with the walls' scattering added to the modes' widths. The values by axis within one grain include tunnelling.", "By the fitted force constants, the lowest optical mode at Γ is 153 cm⁻¹, with 75% of its kinetic energy on Fe and 17% on Cr; and the lowest mode of the waves that double the cell, at q = (1/2, 0, 1/2), is 104 cm⁻¹, moving the atoms mostly along b, with 32% of its kinetic energy on Fe, 32% on Cr and 29% on O (17% on O2 and 13% on O1). A mode can be low because its atoms are heavy, so these shares needn't show which atom is held most loosely.", "A separate calculation of its harmonic spectrum, by frozen waves, found no imaginary mode at its own wavevectors."]}, "run_times": {"this_property": ["Drawing of randomly displaced supercells: 2 s on 4 vCPUs (Intel Xeon).", "r²SCAN+U single point, 70 runs (spin-polarised): from 12 s (42 atoms, 12 k-points) to 62 s (70 atoms, 3×3×3 k-mesh) on 16 vCPUs (AMD EPYC), summing to 32 min.", "r²SCAN+U single point, 31 runs (spin-polarised): from 33 s (42 atoms, 12 k-points) to 5.6 min (70 atoms, 3×3×3 k-mesh) on 4 vCPUs, summing to 48 min.", "r²SCAN+U single point, 3 runs (70 atoms, 9 k-points, spin-polarised): 4 s each on one H100 GPU, summing to 12 s.", "PBEsol+U single point, 2 runs (14 atoms, spin-polarised): 6 s (4×4×4 k-mesh) and 30 s (300 k-points) on 4 vCPUs.", "PBEsol+U relaxation (14 atoms, 4×4×4 k-mesh, spin-polarised, 5 steps): 13 s on 4 vCPUs (Intel Xeon 6975P-C).", "PBEsol+U single point with band energies, 3 runs (14 atoms, 300 k-points, spin-polarised): from 27 s (bands at 21 k-points) to 30 s (bands at 92 k-points) on 4 vCPUs (Intel Xeon), summing to 85 s.", "PBEsol+U DFPT permittivity and Born charges with their ground state (14 atoms, 144 k-points, 576-point k-mesh for the field's response in a reduced basis, spin-polarised): 3.2 min on 16 vCPUs (AMD EPYC).", "phono3py and FourPhonon, phonon Boltzmann transport with three-phonon scattering and randomly sampled four-phonon processes, after a fit of force constants to given forces (14 atoms, 490 three-phonon q-points): 3.8 min on 16 vCPUs (AMD EPYC).", "Together these used 14 vCPU-hours and 12 s of an H100."]}}